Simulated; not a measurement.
{"material": "amorphous B₀.₅Ti₀.₅O₁.₀₇N₀.₄₆ on SiGe₃", "family": "amorphous insulators on silicon, germanium and other cubic channels", "design": {"channel": "SiGe3", "host": "B", "guest": "Ti", "share": 0.5, "nitrogen": 0.3}, "what": "one periodic stack of amorphous B₀.₅Ti₀.₅O₁.₀₇N₀.₄₆ and SiGe₃(001), with two interfaces", "formula": "Ti29B29Ge64N31O71Si24", "method": "A stack is periodic, with two abrupt interfaces on SiGe₃(001), and has no native oxide, interlayer, hydrogen or fixed charge. The insulator has just enough extra anions to take the electrons of the faces' cut bonds. The channel is an unstrained, ordered cell of eight atoms, and not a random alloy. The insulator was melted and quenched between the faces by the learned potential PET-MAD, with every mass set to 25 u, under restraints that keep the channel whole, its back bonds free of anions, the anions apart and the film unpolarised. Then r²SCAN relaxed it for up to about eight steps at one k-point, with the channel's inner planes held, and lined up the two sides by the potentials at their atoms. The insulator's edges are medians over 6 cells of the glass alone, which PET-MAD quenched and r²SCAN relaxed. They are from PBE0 with 1/ε∞ of exact exchange, in one snapshot of PET-MAD's zero-point and 300 K vibrations. The channel's edges are HSE06's at r²SCAN's lattice, with the valence edge raised as spin–orbit coupling raises r²SCAN's. The code is our DFT code, but for the channel's lattice and spin–orbit shift and the glass's ε∞, which are VASP's.", "check_against_measurements": {"summary": "This method failed its check, against internal photoemission from one group on 12 channels and photoemission from seven groups on silicon. Between channels, a change in the insulator's conduction edge over the channel's valence edge was 0.68 eV off (root mean square), where 0.5 was allowed and predicting no change gives 0.70. A change of insulator was 0.69 eV off for electrons, against 0.64, and 0.87 for holes, against 0.92. Without silica, both were about twice as far off as predicting no change. Against internal photoemission, the conduction edges of insulators other than silica lay 0.5 eV too low on silicon, on average, and 0.5 eV too high on germanium. Barriers for holes were 0.7 eV too high on average, and Al₂O₃'s and HfO₂'s on silicon 0.9 to 2.3 eV too high. Nine of the alloy channels weren't compared, SiGe among them. The channel's gap, which the barrier for electrons subtracts, is unchecked, as are the density, the permittivity and the bonds.", "properties": {}}, "caveats": ["The potential feels no long-range field, and it sets where the ions near the interface end up, and so the interface's dipole. Melting eight pairs again in r²SCAN moved their mean barriers by up to 0.7 eV, and the standard errors leave that out.", "A stack has a gap if r²SCAN gives it over 0.3 eV at its one k-point. The others are averaged in, and the mean is unsound if they are the majority.", "By our own rule, a cell is partly crystallised if its cations' strongest Bragg peak is over half a perfect crystal's. Glassy ones have 0.15 to 0.4 of it, and some lie between.", "The hybrid's gaps of these glasses can miss those of real films by about 2 eV either way. Silica's is 9.9 eV against a measured 8.9 (Afanas'ev and Stesmans, 2000)."], "this_stack": {"electron_barrier_ev": 1.04, "hole_barrier_ev": 2.212, "r2scan_gap_at_one_k_point_ev": 0.488}, "mean_of_all_stacks": {"electron_barrier_ev": 1.138, "hole_barrier_ev": 2.112, "percent_with_a_gap": 60.0}, "partly_crystallised": false, "strongest_bragg_peak_of_the_cations": 0.187, "mean_atom_of_the_channel_faces": {"bonds_to_insulator_anions": 1.938, "bonds_to_insulator_cations": 0.062, "bonds_along_the_face": 0.0, "share_with_under_four_bonds": 0.062}, "largest_force_left_ev_angstrom": 0.203, "quench_ps": 14.4, "structure_from_learned_potential": {"lattice_angstrom": [[11.229, 0.0, 0.0], [0.0, 11.229, 0.0], [0.0, 0.0, 32.388]], "sites_fractional": [["Ge", 0.0631, 0.0204, 0.4298], ["Ge", 0.2476, 0.2325, 0.4225], ["Ge", 0.0341, 0.5251, 0.4339], ["Ge", 0.2373, 0.7458, 0.4431], ["Ge", 0.5145, 0.0219, 0.4279], ["Ge", 0.7397, 0.234, 0.4272], ["Ge", 0.5355, 0.5154, 0.4363], ["Ge", 0.7533, 0.7376, 0.4391], ["Ge", 0.3816, 0.1217, 0.3801], ["Ge", 0.3723, 0.6219, 0.3966], ["Ge", 0.8927, 0.119, 0.3914], ["Ge", 0.8835, 0.6276, 0.3907], ["Si", 0.1314, 0.382, 0.3875], ["Si", 0.1443, 0.8671, 0.387], ["Si", 0.636, 0.3826, 0.3872], ["Si", 0.6378, 0.8743, 0.3934], ["Si", 0.251, 0.9962, 0.3439], ["Si", 0.2569, 0.5026, 0.3476], ["Si", 0.7549, 0.9998, 0.3491], ["Si", 0.7571, 0.5055, 0.3467], ["Ge", 0.0019, 0.2563, 0.3472], ["Ge", 0.0037, 0.7555, 0.347], ["Ge", 0.5084, 0.2599, 0.3449], ["Ge", 0.5016, 0.7505, 0.3513], ["Ge", 0.1264, 0.1236, 0.3034], ["Ge", 0.3736, 0.3764, 0.3034], ["Ge", 0.1264, 0.6236, 0.3034], ["Ge", 0.3736, 0.8764, 0.3034], ["Ge", 0.6264, 0.1236, 0.3034], ["Ge", 0.8736, 0.3764, 0.3034], ["Ge", 0.6264, 0.6236, 0.3034], ["Ge", 0.8736, 0.8764, 0.3034], ["Ge", 0.0014, 0.9986, 0.2591], ["Ge", 0.2486, 0.2514, 0.2591], ["Ge", 0.0014, 0.4986, 0.2591], ["Ge", 0.2486, 0.7514, 0.2591], ["Ge", 0.5014, 0.9986, 0.2591], ["Ge", 0.7486, 0.2514, 0.2591], ["Ge", 0.5014, 0.4986, 0.2591], ["Ge", 0.7486, 0.7514, 0.2591], ["Ge", 0.3736, 0.1236, 0.2157], ["Ge", 0.3736, 0.6236, 0.2157], ["Ge", 0.8736, 0.1236, 0.2157], ["Ge", 0.8736, 0.6236, 0.2157], ["Si", 0.1264, 0.3764, 0.2157], ["Si", 0.1264, 0.8764, 0.2157], ["Si", 0.6264, 0.3764, 0.2157], ["Si", 0.6264, 0.8764, 0.2157], ["Si", 0.2486, 0.9986, 0.1734], ["Si", 0.2486, 0.4986, 0.1734], ["Si", 0.7486, 0.9986, 0.1734], ["Si", 0.7486, 0.4986, 0.1734], ["Ge", 0.0014, 0.2514, 0.1733], ["Ge", 0.0014, 0.7514, 0.1733], ["Ge", 0.5014, 0.2514, 0.1733], ["Ge", 0.5014, 0.7514, 0.1733], ["Ge", 0.1264, 0.1236, 0.13], ["Ge", 0.3736, 0.3764, 0.13], ["Ge", 0.1264, 0.6236, 0.13], ["Ge", 0.3736, 0.8764, 0.13], ["Ge", 0.6264, 0.1236, 0.13], ["Ge", 0.8736, 0.3764, 0.13], ["Ge", 0.6264, 0.6236, 0.13], ["Ge", 0.8736, 0.8764, 0.13], ["Ge", 0.0038, 0.0032, 0.0849], ["Ge", 0.2453, 0.2535, 0.0828], ["Ge", 0.9981, 0.5003, 0.0878], ["Ge", 0.255, 0.7471, 0.0867], ["Ge", 0.5054, 0.9995, 0.0842], ["Ge", 0.7542, 0.24, 0.0845], ["Ge", 0.5012, 0.4966, 0.0838], ["Ge", 0.7468, 0.7494, 0.0866], ["Ge", 0.368, 0.115, 0.0406], ["Ge", 0.3713, 0.6219, 0.0394], ["Ge", 0.881, 0.1194, 0.0364], ["Ge", 0.8647, 0.615, 0.0455], ["Si", 0.1189, 0.3913, 0.0417], ["Si", 0.1343, 0.8765, 0.0465], ["Si", 0.6276, 0.3634, 0.0441], ["Si", 0.6379, 0.8759, 0.0415], ["Si", 0.2773, 0.9589, 0.0001], ["Si", 0.1961, 0.5539, 0.0007], ["Si", 0.7935, 0.9547, 0.9971], ["Si", 0.7622, 0.4695, 0.0038], ["Ge", 0.9846, 0.2822, 0.9949], ["Ge", 0.9943, 0.7541, 0.011], ["Ge", 0.4852, 0.2559, 0.0002], ["Ge", 0.4975, 0.763, 0.9992], ["N", 0.7705, 0.3315, 0.7522], ["Ti", 0.5269, 0.4971, 0.7712], ["O", 0.8117, 0.2193, 0.5621], ["N", 0.7024, 0.1743, 0.8022], ["N", 0.619, 0.1412, 0.445], ["O", 0.1339, 0.5657, 0.536], ["Ti", 0.1595, 0.387, 0.631], ["O", 0.6249, 0.8899, 0.6457], ["Ti", 0.3275, 0.5442, 0.6989], ["O", 0.4138, 0.6439, 0.5185], ["O", 0.9989, 0.3594, 0.63], ["B", 0.1381, 0.9183, 0.7516], ["B", 0.3164, 0.3353, 0.496], ["Ti", 0.3662, 0.2451, 0.6597], ["N", 0.259, 0.3173, 0.9174], ["B", 0.6679, 0.6391, 0.9515], ["Ti", 0.2149, 0.2807, 0.7404], ["B", 0.9538, 0.6832, 0.61], ["B", 0.7268, 0.0819, 0.8322], ["B", 0.1277, 0.7653, 0.568], ["N", 0.1895, 0.3907, 0.5757], ["O", 0.9146, 0.1418, 0.764], ["B", 0.1064, 0.6574, 0.5085], ["N", 0.4626, 0.0832, 0.8044], ["N", 0.0712, 0.7664, 0.5281], ["O", 0.0482, 0.1725, 0.5709], ["N", 0.8996, 0.8556, 0.9774], ["B", 0.0675, 0.3852, 0.8441], ["O", 0.876, 0.6624, 0.58], ["B", 0.0854, 0.6992, 0.7631], ["B", 0.1317, 0.4937, 0.7934], ["O", 0.6604, 0.0997, 0.8682], ["Ti", 0.4491, 0.068, 0.7436], ["Ti", 0.5448, 0.807, 0.897], ["N", 0.0759, 0.6107, 0.7957], ["O", 0.1013, 0.6553, 0.9859], ["O", 0.4388, 0.5914, 0.6045], ["B", 0.5482, 0.4214, 0.8814], ["O", 0.5446, 0.1917, 0.9538], ["O", 0.6588, 0.5428, 0.9781], ["N", 0.4805, 0.5343, 0.6765], ["N", 0.4321, 0.3805, 0.6271], ["O", 0.2327, 0.4933, 0.9569], ["O", 0.1081, 0.8161, 0.7724], ["O", 0.9149, 0.5642, 0.8657], ["O", 0.2331, 0.1917, 0.7903], ["Ti", 0.784, 0.0505, 0.553], ["O", 0.2736, 0.3745, 0.6915], ["Ti", 0.3136, 0.8723, 0.6963], ["O", 0.585, 0.2118, 0.5164], ["O", 0.3158, 0.9475, 0.6473], ["B", 0.5578, 0.1394, 0.4848], ["O", 0.6306, 0.6399, 0.4451], ["O", 0.3854, 0.2368, 0.8599], ["N", 0.819, 0.7487, 0.4908], ["N", 0.2903, 0.2327, 0.5191], ["B", 0.6879, 0.2821, 0.7791], ["O", 0.9715, 0.9838, 0.6597], ["O", 0.5383, 0.8811, 0.8247], ["O", 0.8519, 0.1423, 0.6387], ["O", 0.431, 0.4181, 0.8937], ["O", 0.005, 0.946, 0.4721], ["O", 0.2468, 0.7846, 0.5759], ["Ti", 0.7802, 0.6391, 0.5343], ["N", 0.5211, 0.4645, 0.4903], ["N", 0.9691, 0.3824, 0.814], ["N", 0.232, 0.2222, 0.6301], ["B", 0.5287, 0.6129, 0.8523], ["O", 0.7746, 0.313, 0.4748], ["Ti", 0.58, 0.3112, 0.6221], ["B", 0.2965, 0.3905, 0.9531], ["O", 0.1893, 0.5519, 0.6553], ["Ti", 0.9174, 0.5691, 0.8095], ["B", 0.2103, 0.4721, 0.5424], ["O", 0.0586, 0.3381, 0.8825], ["O", 0.0708, 0.6609, 0.7236], ["N", 0.0694, 0.2246, 0.7272], ["N", 0.1165, 0.6394, 0.463], ["O", 0.6511, 0.4031, 0.6639], ["O", 0.1719, 0.1032, 0.874], ["B", 0.4487, 0.9609, 0.8221], ["Ti", 0.3281, 0.9191, 0.5915], ["N", 0.0469, 0.9927, 0.7312], ["O", 0.3392, 0.3279, 0.4537], ["N", 0.3108, 0.4536, 0.5141], ["O", 0.5728, 0.335, 0.7886], ["B", 0.0448, 0.9447, 0.6898], ["O", 0.5072, 0.9613, 0.9142], ["O", 0.8167, 0.7055, 0.8159], ["B", 0.5958, 0.4827, 0.6891], ["O", 0.3801, 0.867, 0.9855], ["Ti", 0.2879, 0.1113, 0.8342], ["Ti", 0.5518, 0.2109, 0.8335], ["Ti", 0.6419, 0.3724, 0.5193], ["N", 0.1843, 0.1081, 0.4528], ["O", 0.6081, 0.0929, 0.7319], ["N", 0.6457, 0.5098, 0.73], ["B", 0.939, 0.883, 0.9347], ["N", 0.4862, 0.8618, 0.5862], ["B", 0.4498, 0.5052, 0.6327], ["Ti", 0.8352, 0.6968, 0.8817], ["O", 0.3025, 0.71, 0.6976], ["O", 0.2133, 0.0106, 0.9594], ["O", 0.6894, 0.7919, 0.8735], ["N", 0.5756, 0.7295, 0.9498], ["N", 0.2652, 0.0358, 0.5568], ["B", 0.8471, 0.4126, 0.4854], ["N", 0.7843, 0.9793, 0.8173], ["O", 0.1241, 0.8533, 0.6813], ["O", 0.8616, 0.3849, 0.9813], ["Ti", 0.6123, 0.0743, 0.9247], ["O", 0.0657, 0.738, 0.6046], ["B", 0.1283, 0.3051, 0.9149], ["Ti", 0.6289, 0.9395, 0.6997], ["Ti", 0.7029, 0.8381, 0.8073], ["Ti", 0.2992, 0.0767, 0.5015], ["O", 0.9453, 0.6523, 0.651], ["B", 0.0134, 0.1158, 0.7406], ["O", 0.139, 0.4286, 0.7574], ["O", 0.7273, 0.0117, 0.9564], ["O", 0.2555, 0.9474, 0.7461], ["N", 0.7025, 0.8802, 0.7507], ["O", 0.9559, 0.4245, 0.4674], ["O", 0.7692, 0.6421, 0.9289], ["N", 0.4616, 0.0497, 0.4821], ["Ti", 0.7647, 0.0434, 0.759], ["N", 0.0688, 0.2386, 0.9482], ["N", 0.7874, 0.4832, 0.5148], ["Ti", 0.2084, 0.2015, 0.5719], ["O", 0.7949, 0.0293, 0.6975], ["Ti", 0.0968, 0.6843, 0.6693], ["O", 0.509, 0.1745, 0.6418], ["O", 0.9074, 0.9481, 0.5639], ["O", 0.357, 0.1831, 0.7179], ["O", 0.6577, 0.9954, 0.5833], ["O", 0.4563, 0.6906, 0.8712], ["Ti", 0.9297, 0.2355, 0.5999], ["B", 0.3553, 0.3226, 0.8889], ["O", 0.6067, 0.3199, 0.873], ["B", 0.8712, 0.0531, 0.6654], ["O", 0.618, 0.385, 0.5729], ["O", 0.5977, 0.5301, 0.8739], ["O", 0.382, 0.3656, 0.9814], ["O", 0.5445, 0.6112, 0.8101], ["Ti", 0.9223, 0.878, 0.5125], ["B", 0.5913, 0.9166, 0.6052], ["B", 0.7602, 0.4563, 0.7429], ["N", 0.4669, 0.9237, 0.715], ["O", 0.6352, 0.6732, 0.5554], ["O", 0.7868, 0.9969, 0.5026], ["O", 0.8667, 0.5118, 0.7521], ["B", 0.4144, 0.5245, 0.5085], ["O", 0.3788, 0.5096, 0.7529], ["O", 0.9757, 0.9965, 0.9258], ["Ti", 0.4827, 0.7013, 0.5659], ["Ti", 0.1092, 0.0849, 0.9257], ["Ti", 0.9498, 0.3341, 0.7611], ["O", 0.9409, 0.8016, 0.9039], ["O", 0.1703, 0.4406, 0.8304], ["O", 0.3361, 0.9492, 0.8377]]}, "structure_after_r2scan": {"lattice_angstrom": [[11.229, 0.0, 0.0], [0.0, 11.229, 0.0], [0.0, 0.0, 32.388]], "sites_fractional": [["Ge", 0.0555, 0.0185, 0.4298], ["Ge", 0.2421, 0.2302, 0.4229], ["Ge", 0.0263, 0.5235, 0.4346], ["Ge", 0.2277, 0.7534, 0.4501], ["Ge", 0.5089, 0.0224, 0.4282], ["Ge", 0.7318, 0.2337, 0.429], ["Ge", 0.525, 0.5146, 0.4359], ["Ge", 0.7465, 0.7356, 0.4394], ["Ge", 0.3768, 0.1198, 0.38], ["Ge", 0.3607, 0.6294, 0.3962], ["Ge", 0.8866, 0.1212, 0.3916], ["Ge", 0.8796, 0.628, 0.3907], ["Si", 0.128, 0.3821, 0.3885], ["Si", 0.1417, 0.8645, 0.3867], ["Si", 0.6293, 0.3812, 0.3873], ["Si", 0.6321, 0.8745, 0.3939], ["Si", 0.2475, 0.9935, 0.3439], ["Si", 0.2548, 0.5023, 0.3481], ["Si", 0.7523, 0.9984, 0.3495], ["Si", 0.7542, 0.5034, 0.3473], ["Ge", 0.001, 0.2555, 0.3475], ["Ge", 0.0027, 0.754, 0.3471], ["Ge", 0.5056, 0.257, 0.3451], ["Ge", 0.4997, 0.7491, 0.3512], ["Ge", 0.1264, 0.1236, 0.3034], ["Ge", 0.3736, 0.3764, 0.3034], ["Ge", 0.1264, 0.6236, 0.3034], ["Ge", 0.3736, 0.8764, 0.3034], ["Ge", 0.6264, 0.1236, 0.3034], ["Ge", 0.8736, 0.3764, 0.3034], ["Ge", 0.6264, 0.6236, 0.3034], ["Ge", 0.8736, 0.8764, 0.3034], ["Ge", 0.0014, 0.9986, 0.2591], ["Ge", 0.2486, 0.2514, 0.2591], ["Ge", 0.0014, 0.4986, 0.2591], ["Ge", 0.2486, 0.7514, 0.2591], ["Ge", 0.5014, 0.9986, 0.2591], ["Ge", 0.7486, 0.2514, 0.2591], ["Ge", 0.5014, 0.4986, 0.2591], ["Ge", 0.7486, 0.7514, 0.2591], ["Ge", 0.3736, 0.1236, 0.2157], ["Ge", 0.3736, 0.6236, 0.2157], ["Ge", 0.8736, 0.1236, 0.2157], ["Ge", 0.8736, 0.6236, 0.2157], ["Si", 0.1264, 0.3764, 0.2157], ["Si", 0.1264, 0.8764, 0.2157], ["Si", 0.6264, 0.3764, 0.2157], ["Si", 0.6264, 0.8764, 0.2157], ["Si", 0.2486, 0.9986, 0.1734], ["Si", 0.2486, 0.4986, 0.1734], ["Si", 0.7486, 0.9986, 0.1734], ["Si", 0.7486, 0.4986, 0.1734], ["Ge", 0.0014, 0.2514, 0.1733], ["Ge", 0.0014, 0.7514, 0.1733], ["Ge", 0.5014, 0.2514, 0.1733], ["Ge", 0.5014, 0.7514, 0.1733], ["Ge", 0.1264, 0.1236, 0.13], ["Ge", 0.3736, 0.3764, 0.13], ["Ge", 0.1264, 0.6236, 0.13], ["Ge", 0.3736, 0.8764, 0.13], ["Ge", 0.6264, 0.1236, 0.13], ["Ge", 0.8736, 0.3764, 0.13], ["Ge", 0.6264, 0.6236, 0.13], ["Ge", 0.8736, 0.8764, 0.13], ["Ge", 0.0011, 0.0053, 0.0853], ["Ge", 0.244, 0.2545, 0.0837], ["Ge", 0.9973, 0.5005, 0.0885], ["Ge", 0.2534, 0.7484, 0.087], ["Ge", 0.5043, 0.0009, 0.0847], ["Ge", 0.7504, 0.2414, 0.0846], ["Ge", 0.4976, 0.4982, 0.0844], ["Ge", 0.745, 0.7508, 0.0873], ["Ge", 0.3649, 0.1159, 0.0414], ["Ge", 0.3678, 0.6221, 0.0391], ["Ge", 0.8749, 0.1189, 0.0362], ["Ge", 0.8616, 0.6144, 0.0467], ["Si", 0.1155, 0.3892, 0.0421], ["Si", 0.1299, 0.877, 0.0472], ["Si", 0.6206, 0.3645, 0.0442], ["Si", 0.6333, 0.8751, 0.0417], ["Si", 0.2722, 0.9609, 0.0016], ["Si", 0.1936, 0.5504, 0.002], ["Si", 0.787, 0.9528, 0.9971], ["Si", 0.7561, 0.4723, 0.0053], ["Ge", 0.9757, 0.2842, 0.9968], ["Ge", 0.9912, 0.752, 0.0128], ["Ge", 0.479, 0.2558, 0.9999], ["Ge", 0.4919, 0.7643, 0.9999], ["N", 0.7374, 0.337, 0.7522], ["Ti", 0.521, 0.519, 0.7726], ["O", 0.8001, 0.2089, 0.5605], ["N", 0.6704, 0.179, 0.8011], ["N", 0.6102, 0.1423, 0.4457], ["O", 0.1207, 0.5648, 0.5362], ["Ti", 0.1335, 0.3895, 0.6266], ["O", 0.5986, 0.8938, 0.6445], ["Ti", 0.3127, 0.5452, 0.7005], ["O", 0.3968, 0.645, 0.5167], ["O", 0.9727, 0.3617, 0.6247], ["B", 0.1186, 0.9236, 0.7514], ["B", 0.3068, 0.3325, 0.4961], ["Ti", 0.3464, 0.2493, 0.6615], ["N", 0.2346, 0.3233, 0.9145], ["B", 0.6575, 0.6393, 0.9508], ["Ti", 0.1984, 0.2825, 0.7431], ["B", 0.9368, 0.682, 0.6124], ["B", 0.6985, 0.0862, 0.8306], ["B", 0.108, 0.7622, 0.5689], ["N", 0.1706, 0.3858, 0.5724], ["O", 0.8821, 0.1447, 0.7605], ["B", 0.0908, 0.6566, 0.5093], ["N", 0.4361, 0.0819, 0.8063], ["N", 0.0524, 0.7633, 0.5291], ["O", 0.036, 0.1616, 0.5724], ["N", 0.8917, 0.8498, 0.9791], ["B", 0.0394, 0.3843, 0.8456], ["O", 0.8585, 0.6605, 0.5828], ["B", 0.0753, 0.7001, 0.7637], ["B", 0.13, 0.4988, 0.7977], ["O", 0.6359, 0.1039, 0.8672], ["Ti", 0.4091, 0.0551, 0.7452], ["Ti", 0.5348, 0.8092, 0.8972], ["N", 0.066, 0.6122, 0.7964], ["O", 0.0995, 0.6534, 0.9884], ["O", 0.4166, 0.5917, 0.6032], ["B", 0.5147, 0.4239, 0.8766], ["O", 0.5474, 0.1875, 0.956], ["O", 0.6551, 0.55, 0.9802], ["N", 0.4618, 0.5433, 0.6757], ["N", 0.4122, 0.3834, 0.6277], ["O", 0.2286, 0.4938, 0.9576], ["O", 0.0843, 0.8198, 0.7711], ["O", 0.9041, 0.5656, 0.8643], ["O", 0.2054, 0.1793, 0.7893], ["Ti", 0.7665, 0.0444, 0.5504], ["O", 0.2803, 0.3756, 0.6987], ["Ti", 0.2841, 0.8711, 0.693], ["O", 0.5683, 0.2166, 0.5164], ["O", 0.2874, 0.9525, 0.6456], ["B", 0.5449, 0.1433, 0.4849], ["O", 0.6269, 0.634, 0.4391], ["O", 0.3507, 0.248, 0.8543], ["N", 0.8052, 0.7443, 0.492], ["N", 0.274, 0.232, 0.5195], ["B", 0.6551, 0.2882, 0.7791], ["O", 0.9381, 0.9756, 0.6625], ["O", 0.5197, 0.8859, 0.8283], ["O", 0.8326, 0.1435, 0.6404], ["O", 0.3947, 0.4341, 0.8843], ["O", 0.9954, 0.9345, 0.4696], ["O", 0.2271, 0.7832, 0.5756], ["Ti", 0.768, 0.6368, 0.5362], ["N", 0.5101, 0.4695, 0.4905], ["N", 0.948, 0.3822, 0.8133], ["N", 0.2091, 0.2315, 0.6319], ["B", 0.5232, 0.6224, 0.8485], ["O", 0.7632, 0.3127, 0.4765], ["Ti", 0.5595, 0.3137, 0.623], ["B", 0.284, 0.3877, 0.9506], ["O", 0.1687, 0.5387, 0.6566], ["Ti", 0.9048, 0.5719, 0.8087], ["B", 0.196, 0.4698, 0.5405], ["O", 0.0273, 0.3311, 0.8831], ["O", 0.0693, 0.6542, 0.7248], ["N", 0.0428, 0.2403, 0.7307], ["N", 0.1041, 0.6406, 0.4639], ["O", 0.6281, 0.406, 0.6649], ["O", 0.1522, 0.1041, 0.876], ["B", 0.4265, 0.9616, 0.8258], ["Ti", 0.3085, 0.9157, 0.5909], ["N", 0.0302, 0.0035, 0.7316], ["O", 0.3371, 0.3198, 0.4548], ["N", 0.298, 0.4517, 0.5129], ["O", 0.5443, 0.3465, 0.7902], ["B", 0.0177, 0.946, 0.6919], ["O", 0.4978, 0.9616, 0.9163], ["O", 0.8061, 0.7083, 0.8156], ["B", 0.5743, 0.4898, 0.6889], ["O", 0.374, 0.8683, 0.9871], ["Ti", 0.2624, 0.1079, 0.8346], ["Ti", 0.5217, 0.2153, 0.8333], ["Ti", 0.6283, 0.375, 0.5199], ["N", 0.1739, 0.1077, 0.453], ["O", 0.5715, 0.0842, 0.733], ["N", 0.6289, 0.5216, 0.7289], ["B", 0.9303, 0.8791, 0.9366], ["N", 0.4664, 0.8594, 0.5846], ["B", 0.4293, 0.5089, 0.6324], ["Ti", 0.8246, 0.6993, 0.8805], ["O", 0.2759, 0.7103, 0.688], ["O", 0.2095, 0.0175, 0.9613], ["O", 0.6786, 0.796, 0.8739], ["N", 0.5669, 0.7305, 0.95], ["N", 0.2542, 0.0368, 0.5569], ["B", 0.836, 0.4128, 0.4859], ["N", 0.7548, 0.9836, 0.8153], ["O", 0.0981, 0.8543, 0.6843], ["O", 0.8551, 0.3884, 0.9825], ["Ti", 0.6071, 0.0724, 0.9249], ["O", 0.0488, 0.736, 0.6059], ["B", 0.1055, 0.3069, 0.9145], ["Ti", 0.5963, 0.9364, 0.6989], ["Ti", 0.6789, 0.8368, 0.8064], ["Ti", 0.2878, 0.0774, 0.5017], ["O", 0.9309, 0.652, 0.6536], ["B", 0.9895, 0.1251, 0.7406], ["O", 0.1696, 0.4366, 0.7643], ["O", 0.725, 0.0051, 0.9548], ["O", 0.2382, 0.9467, 0.7468], ["N", 0.6729, 0.8787, 0.7508], ["O", 0.9437, 0.4237, 0.4671], ["O", 0.7512, 0.6337, 0.9245], ["N", 0.4494, 0.053, 0.4817], ["Ti", 0.7306, 0.0457, 0.7576], ["N", 0.0554, 0.2398, 0.9495], ["N", 0.7765, 0.4828, 0.5157], ["Ti", 0.1938, 0.1982, 0.5729], ["O", 0.7593, 0.0306, 0.6971], ["Ti", 0.0855, 0.6795, 0.6703], ["O", 0.4883, 0.178, 0.6433], ["O", 0.888, 0.9438, 0.563], ["O", 0.3272, 0.1722, 0.7177], ["O", 0.6395, 0.9907, 0.581], ["O", 0.4503, 0.6905, 0.8712], ["Ti", 0.9135, 0.2274, 0.5994], ["B", 0.321, 0.336, 0.8826], ["O", 0.5669, 0.3154, 0.8764], ["B", 0.8414, 0.0507, 0.6663], ["O", 0.6068, 0.3847, 0.5739], ["O", 0.578, 0.5206, 0.864], ["O", 0.3749, 0.3545, 0.9756], ["O", 0.5544, 0.6451, 0.8076], ["Ti", 0.9088, 0.875, 0.5112], ["B", 0.5707, 0.916, 0.6033], ["B", 0.7384, 0.4605, 0.742], ["N", 0.4366, 0.9164, 0.7137], ["O", 0.6192, 0.6678, 0.5557], ["O", 0.777, 0.9934, 0.4994], ["O", 0.8489, 0.5088, 0.7515], ["B", 0.3996, 0.5256, 0.5071], ["O", 0.3781, 0.5493, 0.7538], ["O", 0.9696, 0.9922, 0.9291], ["Ti", 0.4672, 0.6988, 0.5645], ["Ti", 0.0986, 0.0862, 0.9284], ["Ti", 0.9139, 0.3314, 0.7618], ["O", 0.929, 0.7997, 0.9051], ["O", 0.1428, 0.4442, 0.8364], ["O", 0.3152, 0.9472, 0.8419]]}, "definitions": "The barrier for holes is the channel's valence edge less the insulator's, and that for electrons is the insulator's conduction edge less the channel's. By our own rule, the glass's valence edge passes over one filled level for every 20 anions, which in oxides usually puts it 0.2 to 0.7 eV under the highest, and with nitrogen can put it further. Its conduction edge passes over up to as many empty levels that are spread over fewer than ten atoms.", "run_times": ["r²SCAN and HSE06 on the channel's crystal in our DFT code (8 atoms): 227 s on 16 vCPUs (AMD EPYC).", "melt, quench and vibrations of the glass with PET-MAD, 6 runs (121 atoms): 1,497 to 3,290 s each on 4 vCPUs (AMD EPYC, Intel Xeon).", "r²SCAN relaxation of the glass in our DFT code, 6 runs (121 atoms): 333 to 640 s each on 16 vCPUs (AMD EPYC, Intel Xeon).", "levels of the glass in our DFT code, once with HSE06 and twice with dielectric-dependent PBE0, 6 runs (121 atoms): 340 to 1,457 s each on 16 vCPUs (AMD EPYC, Intel Xeon).", "melt and quench of the insulator on the channel with PET-MAD, 10 runs (248 atoms): 728 to 1,962 s each on 16 vCPUs (AMD EPYC, Intel Xeon).", "r²SCAN relaxation of the stack in our DFT code, 10 runs (248 atoms): 238 to 634 s each on 16 vCPUs (AMD EPYC, Intel Xeon)."]}